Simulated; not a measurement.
{"formula": "Ti3TaAl2", "space_group": "P-3m1", "property": "surface energy and work function", "of": {"face": "(1 0 -1 0)", "termination": "TiAl, with TiTa at 1.32 Å beneath it as cut"}, "method": {"name": "r²SCAN on a slab", "program": "dft", "known_error": "In our r²SCAN tests, work functions were 0.2 eV too low on average and up to 0.7 (37 faces of 16 crystals), and five elements' mean surface energies within 21% of measurement; compounds' are untested."}, "notes": ["The surface stress is rough: in our test on one face of a metal, it went from 0.8 to 1.9 N/m with the mesh and the thickness.", "The cut breaks 24.0 Ti–Al (2.64 to 2.94 Å), 8.0 Ta–Al (3.00 Å), 8.0 Ti–Ta (2.92 Å) and 8.0 Ti–Ti (3.02 Å) bonds per nm², for the two new faces together.", "The slab is bare and stoichiometric. A learned potential (PET-OMat) chose its cut and starting positions, from which r²SCAN relaxed it. A reconstruction may have been missed, and no other thickness was tried.", "The values leave out spin–orbit coupling."], "values": {"surface_energy_J_per_m2": 2.43, "work_function_eV": 3.93, "tensile_surface_stress_averaged_over_directions_N_per_m": 2.2, "outer_atoms_move_out_from_slab_middle_A": {"Ti": 0.0, "Al": -0.05}}, "structure": {"cell": {"a": 4.566, "c": 5.474}, "sites": [["Ti", "1a", 0, 0, 0], ["Ti", "2d", "1/3", "2/3", 0.2686], ["Ta", "1b", 0, 0, 0.5], ["Al", "2d", "1/3", "2/3", 0.7626]], "relaxed_in": "r²SCAN", "starting_structure": "a guess, made by putting other elements into another crystal's structure, and relaxing or resizing it with learned potentials", "slab": {"atoms": 24, "thickness_A": 15.8, "surface_cell": {"a": 4.57, "b": 5.47, "gamma": 90.0}}}, "ground_state": {"method": "r²SCAN", "program": "dft", "energy_above_hull_meV_per_atom": 5, "magnetic_order": "none"}, "run_times": {"this_property": ["The learned potential PET-OMat, first guess at the structure, which DFT may not use (6 atoms): 9 s on 4 vCPUs (Intel Xeon).", "The learned potential PET-OMat, screening and relaxations of candidate slabs, 3 runs (at most 112 atoms): from 24 s (1 face) to 2.4 min (12 faces) on 16 vCPUs (AMD EPYC), summing to 3.3 min.", "r²SCAN relaxation in a fixed cell, 4 runs (cell with vacuum): from 16 s (18 atoms, 64 k-points, 5 steps) to 58 s (36 atoms, 40 k-points, 6 steps) on 16 vCPUs (Intel Xeon), summing to 2.8 min.", "r²SCAN single point, 5 runs: from 18 s (18 atoms, 144 k-points, cell with vacuum) to 49 s (36 atoms, 84 k-points, cell with vacuum) on 16 vCPUs (Intel Xeon), summing to 2.9 min.", "r²SCAN single point, 3 runs (6 atoms): from 17 s (12×12×12 k-mesh) to 70 s (2,040 k-points) on 4 vCPUs (Intel Xeon), summing to 2.6 min.", "Together these used 2.6 vCPU-hours.", "These runs were for 4 cuts of its faces together."]}}